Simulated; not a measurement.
{"formula": "TlOs(PO4)2", "space_group": "P-3", "property": "relaxed structure and formation energy", "method": {"name": "r²SCAN", "program": "our DFT code", "known_error": "On oxides and halides in our tests, it missed measured formation enthalpies by 0.07 eV per atom and volumes by 1% on average. Its competing phases and elements may have used any of our builds. Put on one zero, their energies agreed within 0.13 meV per atom in nine of ten, but about one magnetic run in fifty ended in another state."}, "notes": ["A learned potential took the relaxation's first steps, and DFT finished it. No distortion of lower symmetry was looked for, except any that an order of spins or orbitals brings, so the crystal may be unstable against one.", "The values with spin–orbit coupling rest on a further run, with no atom moved and the spins started along c. All the others leave it out. In our tests on six compounds, our DFT code and VASP differed by 0.01 eV per atom on average in the coupling's effect on the formation energy.", "The hull is built from a list of measured and predicted phases of these elements, in the same method. Most of those were relaxed by a learned potential and then loosely by DFT, which in a few left the potential's cell as it was.", "In our tests the cohesive energies of 22 transition metals missed by 0.4 eV per atom on average, and a compound carries its elements' errors in proportion.", "Without spin–orbit coupling, which lowers free atoms of Tl, Pb, Bi and Po, the cohesive energy is too high.", "A label such as O1 counts that element's sites, in the structure's order.", "The formation energy is relative to hcp Tl, hcp Os, black P (measured enthalpies usually start from red P or else from white P, which lies higher) and O₂ molecules.", "Our list of phases has no other structure of this formula, so none was compared.", "Its gap is called direct or indirect in the zone of the magnetic cell, which is twice as large as the crystal's primitive cell and folds its bands.", "With spin–orbit coupling a gap in r²SCAN is usually too narrow, so it needn't be nearer the real one than the gap without.", "The magnetic orders were compared without spin–orbit coupling, which is strong on Os, and can change which is lowest.", "r²SCAN can choose the wrong magnetic order, or give one to a crystal that really has none."], "caution": "Some of these results are doubtful; see the notes after them.", "structure": {"cell": {"a": 4.823, "c": 8.65}, "sites": [["Tl", "1a", 0, 0, 0], ["Os", "1b", 0, 0, 0.5], ["P", "2d", "1/3", "2/3", 0.3009], ["O", "2d", "1/3", "2/3", 0.1294], ["O", "6g", 0.0544, 0.3487, 0.3678]], "relaxed_in": "r²SCAN", "before_relaxation": {"source": "a calculated one, made by putting other elements into a structure from the Materials Project or the Crystallography Open Database and relaxing it with the learned potential PET-OMat", "space_group": "P-3", "cell": {"a": 4.885, "c": 9.032}, "sites": [["Tl", "1a", 0, 0, 0], ["Os", "1b", 0, 0, 0.5], ["P", "2d", "1/3", "2/3", 0.3071], ["O", "2d", "1/3", "2/3", 0.1408], ["O", "6g", 0.0584, 0.3484, 0.3711]]}}, "values": {"formation_energy_eV_per_atom": -1.812, "energy_above_hull_meV_per_atom": 6, "cohesive_energy_eV_per_atom": 5.12, "band_gap_eV": 1.09, "gap_is_direct": false, "least_direct_gap_eV": 1.18, "density_g_per_cm3": 5.57, "volume_Å3_per_atom": 14.52, "magnetic_order": "antiferromagnetic", "kind_of_order_is_decided_in_this_method": true, "net_moment_μB_per_formula_unit": 0.0, "formation_energy_with_spin_orbit_eV_per_atom": -1.797, "band_gap_with_spin_orbit_eV": 0.94, "dimensions_of_bonding": 3, "is_polar": false, "nearest_neighbours_Å": {"P–O": 1.48, "Os–O": 1.94, "Tl–O": 3.0}, "neighbours": {"Tl": "12 O (6 at 3.00 and 6 at 3.55 Å)", "Os": "6 O at 1.94 Å [OsO₆ octahedron]", "P": "4 O (1 at 1.48 and 3 at 1.56 Å)", "O1": "1 P at 1.48 Å and 3 Tl at 3.00 Å", "O2": "1 P at 1.56 Å, 1 Os at 1.94 Å (P–O–Os 138°) and 1 Tl at 3.55 Å"}, "shortest_distances_of_other_pairs_Å": {"Tl–P": 3.81}, "lowest_mixture_of_other_formulas": [{"formula": "OsPO5", "space_group": "C2/c", "share_of_atoms": 0.583, "formation_energy_eV_per_atom": -1.697, "structure_is_by_analogy": true}, {"formula": "TlPO3", "space_group": "P-42_1c", "share_of_atoms": 0.417, "formation_energy_eV_per_atom": -1.987, "structure_is_from": "the Materials Project"}], "energy_above_that_mixture_meV_per_atom": 6}, "notes_on_the_results": {"notes": ["Through its 12 O, Tl shares faces with 2 Os, and edges with 6 Tl and 6 P. Through its 6 O, Os shares faces with 2 Tl, and corners with 6 P. Through its 4 O, P shares edges with 3 Tl, and corners with 3 Os.", "A non-collinear magnetic order, of which none was calculated, is likely to be lower.", "In its magnetic order, a distortion shifts atoms by up to 0.01 Å, which is averaged out in the structure that is given.", "Without a U, the gap in r²SCAN of a compound with moments on an open d shell can be several times too narrow."]}, "run_times": {"relaxation_and_ground_state": ["The learned potential PET-MAD, first guess at the structure, which DFT may not use (12 atoms): 15 s on 4 vCPUs (AMD EPYC).", "Our DFT code, r²SCAN single point, 5 runs: from 4 s (12 atoms, 75 k-points, light settings) to 9 s (24 atoms, 36 k-points, spin-polarised, light settings) on 4 vCPUs, summing to 32 s.", "Our DFT code, r²SCAN single point, 3 runs (spin-polarised): from 6 s (12 atoms, 288 k-points) to 17 s (24 atoms, 36 k-points, light settings) on 16 vCPUs (Intel Xeon), summing to 33 s.", "Our DFT code, r²SCAN relaxation, 5 runs (spin-polarised): from 7 s (12 atoms, 288 k-points, 2 steps) to 25 s (24 atoms, 144 k-points, 2 steps) on 16 vCPUs, summing to 82 s.", "Our DFT code, r²SCAN single point with band energies, 3 runs (24 atoms, spin-polarised): from 11 s (16 k-points, bands at 12 k-points) to 59 s (144 k-points, bands at 146 k-points) on 16 vCPUs, summing to 1.7 min.", "Our DFT code, r²SCAN+SOC single point with band energies, 2 runs (24 atoms, 16 k-points): 26 s (bands at 12 k-points) and 39 s (with a search for the band edges over many further k-points) on 16 vCPUs (Intel Xeon).", "Together these used 78 vCPU-minutes."]}}